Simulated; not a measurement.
{"property": "core-level binding energies and their shifts (XPS)", "surface": "amorphous Si₃N₄ with 4.3 NH₂ and 4.3 NH per nm²", "species": "NF3 (nitrogen trifluoride), after a reaction on the surface. It is split into N2 (with N from the slab, with no bond to the surface), 2 × F (bonded to the surface's Si) and HF (with H from the slab, with no bond to the surface). Within the adsorbate 3 F–N bonds opened. Within the slab 2 Si–N and 1 N–H bonds opened and 1 Si–N bond formed.", "structure_from": "r²SCAN+rVV10 in our DFT code relaxed it, after a search with a learned potential. That search was for the whole adsorbate and met this product on the way, so other products may lie lower, and the barrier to it wasn't calculated. In that functional it lies at -8.42 eV from the clean slab and the free adsorbate.", "series": ["Core levels of the products of the adsorption of fluorinating gases on amorphous Si₃N₄ with 4.3 NH₂ and 4.3 NH per nm², changing the gas", "Core levels of the products of the adsorption of the compounds MF3 on amorphous Si₃N₄ with 4.3 NH₂ and 4.3 NH per nm², changing the central atom M"], "slab": "The slab was cut from a glass that learned NEP potentials quenched from the melt, and that r²SCAN+rVV10 relaxed to zero stress. Its lower part is held, and the cut bonds there are capped with H. The learned PET-MAD-S 1.6 annealed both the glass and the slab's top, and r²SCAN+rVV10 then chose among several forms. Here its cell has 31 Si, 47 N, 28 H and 3 F in all, on 1.16 nm², which makes 0.86 of the added species per nm². This is one patch of 1.2 nm² of one glass, whose sites differ from each other and from other patches'. Its top has tetrahedra that share an edge, which may be unusually reactive. The clean face is metastable, as a rearranged form of a slab of 105 atoms lies about 2.9 eV lower in r²SCAN+rVV10.", "definition": "A binding energy is the energy that takes one electron out of that atom's core shell, with the other electrons relaxed and the nuclei held, as in the main line of an X-ray photoelectron spectrum (XPS). It counts from the clean face's vacuum level, with the substrate's own lines held where they are on the clean face, as spectra are aligned in practice. A measured spectrum counts from the sample's Fermi level, and so lies several eV lower, so it's the distances between the lines here, the substrate's included, that compare with one. A shift is this line less the other, so that a positive one is a higher binding energy. Its initial-state part is the change in the depth of the shell's Kohn–Sham level without a hole, and its final-state part is the rest, which is negative where the hole is better screened. Satellites, multiplets and vibrations are left out.", "method": "Plane-wave PAW DFT in VASP 6.6.1, in r²SCAN, HSE06 and PBEsol, all on that one structure, with a cutoff of 450 eV, real-space projectors, Gaussian smearing of 0.05 eV, the Γ point, and the Coulomb kernel cut off across the vacuum. The PAW files are Si_GW, N_GW, H and F. Each energy is the difference of two self-consistent total energies, with and without the hole (ΔSCF). The hole is spherical and has no spin, and the rest of the core is frozen. The runs have no spin. The electron leaves the slab. Our own classical correction turns the thin slab, with a hole in every cell, into a thick solid with one hole. It treats the hole as a charge in a layered dielectric (after Komsa and Pasquarello, Phys. Rev. Lett. 110, 095505, 2013), whose permittivity is the slab's own answer to a field in r²SCAN. With a hole the bands' fillings are held, with few or no empty bands, so VASP's warnings of too few bands and of their order are expected. The energy is minimised until a step gains under 3 meV, or for at most 16 steps (twice, if those still gain over 30), in PBEsol from the ground state's orbitals, and then in each other functional from the last one's. That aims at the state which grows out of the ground state, though where the hole pulls an empty level down, electrons can drift into it. Charges are Bader's, from critic2, and count the hole's own. They're only a rough guide to a shift, since a hole makes its atom's basin swell, and the border between two atoms of one element moves easily. So a species' gain of Bader electrons overstates what the hole draws from the slab, most of all where its atom is bonded to the surface. A bond here is a distance within about 0.4 Å of the sum of two covalent radii.", "scale": "The calculation gives only differences, so each functional is made to match one measured line of each element, which no shift depends on: F 1s at 694.31 eV in HF gas (as given by Beach, 1985); N 1s at 405.52 eV in NH3 gas (as given by Jana and Herbert, 2023); Si 2p3/2 at 107.1 eV in SiH4 gas (our estimate from the 107.3 eV that Ozaki et al., 2016 give for Si 2p, which we take for the doublet's centre).", "known_errors": "Our lab check was on OH, water and small molecules on oxides, half of them on TiO₂. r²SCAN missed 14 measured shifts between two lines of one element in one sample by 0.30 eV on average, or 11% of their mean size (HSE06 by 0.31 eV and PBEsol by 0.29 eV), and by 1.1 at most, and had the right sign in 14 of the 14 of 0.2 eV or more. It missed 4 distances between lines of unlike elements by 0.34 eV on average, or 0.16% (HSE06 by 0.26 eV and PBEsol by 0.53 eV), and by 0.5 at most. That met our own marks. It had no case like this one, with such a species on this sort of substrate, so these values' errors may be larger. On the molecules by which we chose the PAW files, r²SCAN's shifts differed on average from those of all-electron PySCF, whose whole core relaxes, by 0.03 eV for F (3%; 8 molecules; 0.01 eV in the final-state part alone), 0.04 eV for N (1%; 8 molecules; 0.02 eV in the final-state part alone) and 0.18 eV for Si (7%; 6 molecules; 0.11 eV in the final-state part alone). In tests on a few insulators and semiconductors, a line moved by 0.03 eV on average and 0.16 at most with the holes twice as far apart, at the same coverage (21 holes, in PBEsol); by 0.03 eV on average and 0.10 at most with a thicker slab (9 holes, in PBEsol); by 0.01 eV on average and 0.08 at most with a finer k-mesh (15 holes, in PBEsol); by 0.03 eV on average and 0.13 at most with a cutoff of 600 eV and exact projectors (9 holes, in r²SCAN). Between our thin slabs of one compound, the distance of the substrate's own lines from each other varies by up to about 0.4 eV (0.7 in SrTiO₃). No shift of a surface species from a free molecule was checked against measurements, and such a one also has the error of the face's vacuum level. The lines are for this coverage, and include the field of the species in the other cells. In three PBEsol tests outside metals, a quarter of the coverage moved a line by 0.14 to 0.37 eV, or 14 to 27% of the species' change to the vacuum level. A line also depends on its structure: bonds 0.02 Å shorter moved one molecule's Hf 4f by 0.22 eV.", "not_calculated": "The lines of 1 further sort of atom in or beside the species.", "substrate": {"about": "Its own lines are of a hole on one atom near the clean slab's middle, which is only 5 Å under its outermost atoms, moved by their initial-state shifts to the mean of that element's atoms there.", "binding_energy_eV": {"Si 2p3/2": {"r²SCAN": 105.23, "HSE06": 105.27, "PBEsol": 105.11}, "N 1s": {"r²SCAN": 401.02, "HSE06": 401.07, "PBEsol": 401.17}}, "standard_deviation_of_those_atoms'_levels_in_r²SCAN_eV": {"Si": 0.29, "N": 0.36}, "electronic_permittivity_in_the_slab's_middle_in_r²SCAN": 4.1, "change_of_the_vacuum_level_from_the_clean_face's_in_r²SCAN_eV": 0.86}, "lines": [{"line": "F 1s", "atom": "F1", "which_is": "F, bonded to Si of the surface", "atoms_like_it_with_itself": 1, "bond_lengths_ang": {"surface Si": [1.75]}, "hydrogen_bonds": ["accepted from F, 1.48 Å from the H"], "height_over_the_clean_face's_outermost_heavy_atom_ang": -1.4, "binding_energy_eV": {"r²SCAN": 689.11, "HSE06": 688.98, "PBEsol": 689.14}, "shifts": [{"from": "free NF3's F bonded to N", "eV": {"r²SCAN": -5.69, "HSE06": -5.88, "PBEsol": -5.63}, "initial-state_part_in_r²SCAN_eV": -4.16, "final-state_part_in_r²SCAN_eV": -1.53}], "in_r²SCAN": {"bader_charge_without_and_with_the_hole_e": [-0.86, -0.07], "species'_gain_of_bader_electrons_with_the_hole": 0.16, "correction_for_the_hole's_images_already_included_eV": 2.27}}, {"line": "F 1s", "atom": "F2", "which_is": "F, bonded to Si of the surface", "atoms_like_it_with_itself": 1, "bond_lengths_ang": {"surface Si": [1.61]}, "height_over_the_clean_face's_outermost_heavy_atom_ang": -0.8, "binding_energy_eV": {"r²SCAN": 690.01, "HSE06": 689.93, "PBEsol": 689.95}, "shifts": [{"from": "free NF3's F bonded to N", "eV": {"r²SCAN": -4.78, "HSE06": -4.92, "PBEsol": -4.82}, "initial-state_part_in_r²SCAN_eV": -3.51, "final-state_part_in_r²SCAN_eV": -1.27}], "in_r²SCAN": {"bader_charge_without_and_with_the_hole_e": [-0.87, -0.04], "species'_gain_of_bader_electrons_with_the_hole": 0.21, "correction_for_the_hole's_images_already_included_eV": 2.3}}, {"line": "N 1s", "atom": "N3", "which_is": "N, bonded to N of the surface", "atoms_like_it_with_itself": 1, "bond_lengths_ang": {"surface N": [1.09]}, "height_over_the_clean_face's_outermost_heavy_atom_ang": 0.8, "binding_energy_eV": {"r²SCAN": null, "HSE06": null, "PBEsol": null}}, {"line": "F 1s", "atom": "F4", "which_is": "F in HF (which has no bond to the surface), bonded to H", "atoms_like_it_with_itself": 1, "bond_lengths_ang": {"H": [0.96]}, "hydrogen_bonds": ["accepted from N, 2.12 Å from the H", "donated to F, 1.48 Å from the H"], "height_over_the_clean_face's_outermost_heavy_atom_ang": -0.3, "binding_energy_eV": {"r²SCAN": 690.29, "HSE06": 690.23, "PBEsol": 690.23}, "shifts": [{"from": "free NF3's F bonded to N", "eV": {"r²SCAN": -4.5, "HSE06": -4.63, "PBEsol": -4.55}, "initial-state_part_in_r²SCAN_eV": -3.97, "final-state_part_in_r²SCAN_eV": -0.53}], "in_r²SCAN": {"bader_charge_without_and_with_the_hole_e": [-0.82, -0.02], "species'_gain_of_bader_electrons_with_the_hole": 0.14, "correction_for_the_hole's_images_already_included_eV": 2.45}}, {"line": "Si 2p3/2", "atom": "Si5", "which_is": "surface Si bonded to 5 N, and to F of the species", "atoms_like_it_with_itself": 1, "bond_lengths_ang": {"N": [1.74, 1.78, 1.83, 1.97, 2.2], "species F": [1.75]}, "height_over_the_clean_face's_outermost_heavy_atom_ang": -3.0, "binding_energy_eV": {"r²SCAN": 105.71, "HSE06": 105.75, "PBEsol": 105.54}, "shifts": [{"from": "the substrate's own line", "eV": {"r²SCAN": 0.47, "HSE06": 0.48, "PBEsol": 0.43}, "initial-state_part_in_r²SCAN_eV": 0.45, "final-state_part_in_r²SCAN_eV": 0.02}], "in_r²SCAN": {"bader_charge_without_and_with_the_hole_e": [3.14, 3.02], "correction_for_the_hole's_images_already_included_eV": 2.13}}, {"line": "N 1s", "atom": "N6", "which_is": "surface N bonded to N of the species", "atoms_like_it_with_itself": 1, "bond_lengths_ang": {"species N": [1.09]}, "height_over_the_clean_face's_outermost_heavy_atom_ang": 0.9, "binding_energy_eV": {"r²SCAN": null, "HSE06": null, "PBEsol": null}}, {"line": "Si 2p3/2", "atom": "Si7", "which_is": "surface Si bonded to 3 N, and to F of the species", "atoms_like_it_with_itself": 1, "bond_lengths_ang": {"N": [1.68, 1.7, 1.7], "species F": [1.61]}, "height_over_the_clean_face's_outermost_heavy_atom_ang": -2.4, "binding_energy_eV": {"r²SCAN": 105.76, "HSE06": 105.8, "PBEsol": 105.6}, "shifts": [{"from": "the substrate's own line", "eV": {"r²SCAN": 0.53, "HSE06": 0.53, "PBEsol": 0.49}, "initial-state_part_in_r²SCAN_eV": 0.16, "final-state_part_in_r²SCAN_eV": 0.37}], "in_r²SCAN": {"bader_charge_without_and_with_the_hole_e": [3.14, 3.23], "correction_for_the_hole's_images_already_included_eV": 2.17}}, {"line": "N 1s", "atom": "N8", "which_is": "surface N bonded to 4 Si", "atoms_like_it_with_itself": 1, "bond_lengths_ang": {"Si": [1.78, 1.79, 1.82, 1.92]}, "height_over_the_clean_face's_outermost_heavy_atom_ang": -4.0, "binding_energy_eV": {"r²SCAN": 401.83, "HSE06": 401.91, "PBEsol": 401.95}, "shifts": [{"from": "the substrate's own line", "eV": {"r²SCAN": 0.81, "HSE06": 0.84, "PBEsol": 0.78}, "initial-state_part_in_r²SCAN_eV": 0.91, "final-state_part_in_r²SCAN_eV": -0.1}], "in_r²SCAN": {"bader_charge_without_and_with_the_hole_e": [-2.36, -1.78], "correction_for_the_hole's_images_already_included_eV": 2.1}}], "agreement_of_the_functionals": {"shifts_whose_sign_they_agree_on": 6, "shifts_whose_sign_they_disagree_on": 0, "their_mean_span": "0.11 eV, or 4% of the shifts' mean size"}, "clean_face's_top_atoms'_binding_energies_in_r²SCAN_eV": ["N bonded to 2 H and Si, 1.0 Å deep: 402.50", "Si bonded to 4 N, 2.6 Å deep: 105.38", "N bonded to H and 2 Si, 2.2 Å deep: 401.38", "N bonded to 3 Si, 3.2 Å deep: 400.43", "N bonded to 3 Si, 3.0 Å deep: 401.13"], "structure": {"about": "In Å, with z along the outward normal. The atoms with lines are numbered, and the rest of the species and the slab's nearest atoms follow.", "cell_ang": [[10.728, 0.0, 0.0], [0.593, 10.854, 0.0], [0.0, 0.0, 20.0]], "atoms": ["F1 0.00 0.00 0.00", "F2 -4.89 1.46 0.58", "N3 -2.35 0.63 2.21", "F4 -0.82 -2.02 1.10", "Si5 -0.23 0.79 -1.55", "N6 -1.58 1.41 2.29", "Si7 -5.20 1.51 -1.00", "N8 -1.72 3.40 -2.54", "H -0.55 -1.21 0.64", "N -6.84 1.83 -1.20", "N -4.66 0.04 -1.65", "N -4.20 2.70 -1.69", "N -0.13 -0.76 -2.33", "Si -2.24 4.56 -3.79", "N 0.26 2.32 -0.78", "Si -2.62 2.59 -1.22", "Si -1.52 2.12 -3.82", "N -2.03 0.99 -1.30", "Si -0.55 3.74 -1.06", "N -0.06 1.58 -3.34", "H 1.63 0.31 1.26", "H -2.94 -2.17 1.16", "N 1.85 0.53 -2.19", "H 0.71 2.19 0.13", "H 0.30 -4.04 0.93", "H -0.04 -2.97 -0.92", "N -1.82 3.37 -4.97", "N -2.09 3.85 -0.16", "N 2.29 0.90 0.78", "Si 1.57 1.85 -3.33", "N -1.40 6.01 -3.40", "Si 1.32 -0.87 -3.19", "H -4.23 -1.25 0.74"]}, "run_times": ["the ground state of a slab in VASP, in PBEsol and then r²SCAN and then HSE06, with its answer to a field (109 atoms): 774 s on 16 vCPUs (AMD EPYC).", "a core hole of a slab in VASP, in PBEsol and then r²SCAN and then HSE06, 8 runs (109 atoms): 243 to 632 s each on 16 vCPUs (AMD EPYC)."]}